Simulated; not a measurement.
{"series": "Interstitials at the 30° Shockley partial (Si core) in 3C-SiC", "what_changes": "the defect", "about": "These values are gathered from the members' own records, and the series may have further members that aren't given here. A pair of members is compared in the methods that have both. The methods disagree on it if two put it in opposite orders, each by more than any stated margin, and it's otherwise too close to tell if one is within that margin. Signs are counted likewise. A percentage is null where the mean size is within the margin. Agreement between methods doesn't show that they're right.", "quantities": [{"quantity": "the binding energy at the best place found, with the Fermi level at mid-gap unless a note says otherwise, in eV (positive for attraction)", "methods_and_checks": ["Plane-wave PAW DFT, on periodic arrays of dislocations 1 to 4 nm apart. r²SCAN relaxed the structures, and the other methods are single points. This kind of calculation missed its small check against measurements. In Si, r²SCAN binds neutral O 44% and neutral B 90% more strongly than measured, and neutral Au 53% more weakly, though measurements average over sites. A weaker check of sites, mostly against images of nitride alloys, passed with 9 of 10: in eight cases in GaN, AlN and diamond (four from one experiment) r²SCAN puts the solute on the observed side of the core, as its size alone would, and in GaN it picks the dislocation that gathers more Al, but not the one that gathers more Mg. Binding energies in other hosts, and the charge levels, are unchecked."], "members": [{"member": "H", "note": "Its charge is +1 at the core and +1 in the perfect crystal.", "r²SCAN": 1.55, "HSE06": 1.42, "dielectric-dependent r²SCAN hybrid": 1.56}, {"member": "He", "r²SCAN": 1.19, "HSE06": 1.15, "dielectric-dependent r²SCAN hybrid": 1.18}, {"member": "Li", "note": "Its charge is +1 at the core and +1 in the perfect crystal.", "r²SCAN": 0.83, "HSE06": 0.81, "dielectric-dependent r²SCAN hybrid": 0.82}, {"member": "B", "note": "Its charge is +1 at the core and +3 in the perfect crystal.", "r²SCAN": 2.22, "HSE06": 1.85, "dielectric-dependent r²SCAN hybrid": 2.16}, {"member": "C", "note": "Its charge is +1 at the core and +1 in the perfect crystal.", "r²SCAN": 2.32, "HSE06": 2.35, "dielectric-dependent r²SCAN hybrid": 2.38}, {"member": "N", "note": "Its charge is +1 at the core and +1 in the perfect crystal.", "r²SCAN": 2.93, "HSE06": 2.98, "dielectric-dependent r²SCAN hybrid": 3.02}, {"member": "O", "r²SCAN": 2.76, "HSE06": 2.61, "dielectric-dependent r²SCAN hybrid": 2.79}, {"member": "F", "note": "Its charge is +1 at the core and +1 in the perfect crystal.", "r²SCAN": 3.72, "HSE06": 3.6, "dielectric-dependent r²SCAN hybrid": 3.76}, {"member": "Na", "note": "Its charge is +1 at the core and +1 in the perfect crystal.", "r²SCAN": 3.94, "HSE06": 3.91, "dielectric-dependent r²SCAN hybrid": 3.95}, {"member": "Al", "note": "Its charge is +3 at the core and +3 in the perfect crystal.", "r²SCAN": 1.3, "HSE06": 1.31, "dielectric-dependent r²SCAN hybrid": 1.26}, {"member": "Si", "note": "Its charge is +2 at the core and +3 in the perfect crystal. Its record lists doubts.", "r²SCAN": 1.75, "HSE06": 1.63, "dielectric-dependent r²SCAN hybrid": 1.77}, {"member": "Ni", "note": "Its charge is +1 at the core and 0 in the perfect crystal.", "r²SCAN": 1.18, "HSE06": 1.76, "dielectric-dependent r²SCAN hybrid": 1.61}], "agreement": {"margin": 0.03, "all methods": {"on_each_member's_sign": {"agree": 12, "disagree": 0}, "on_each_pair's_order": {"agree": 62, "disagree": 3, "too_close_to_tell": 1}}, "HSE06 against r²SCAN": {"on_each_member's_sign": {"agree": 12, "disagree": 0}, "on_each_pair's_order": {"agree": 62, "disagree": 3, "too_close_to_tell": 1}, "mean_difference": -0.0258, "mean_absolute_difference_as_percent_of_the_mean_size": 6.4, "mean_absolute_difference_in_changes_between_members_as_percent_of_their_mean_size": 18.1}, "dielectric-dependent r²SCAN hybrid against r²SCAN": {"on_each_member's_sign": {"agree": 12, "disagree": 0}, "on_each_pair's_order": {"agree": 63, "disagree": 2, "too_close_to_tell": 1}, "mean_difference": 0.0475, "mean_absolute_difference_as_percent_of_the_mean_size": 3.2, "mean_absolute_difference_in_changes_between_members_as_percent_of_their_mean_size": 9.3}}}]}